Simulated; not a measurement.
{"formula": "Sc6BiAs2Se3", "space_group": "C2/m", "property": "Bader charges", "method": {"name": "r²SCAN, with Bader's analysis of the density", "program": "our DFT code", "known_error": "In our tests on over 100 crystals, our DFT code's and VASP's mean charges of an element differed by 0.01 e in the median, and by about 0.3 e at most, in perchlorates, where our DFT code's match a calculation with all the electrons."}, "notes": ["Sites are numbered by element in the order of the structure's list, and are given only where an element's atoms differ by 0.05 e or more.", "A Bader charge is not an oxidation state: in a salt it's usually smaller, and in an alloy it also counts how the atoms share the space.", "Our own script averages the atoms' charges, and gives any maximum of the density on a bond between two like atoms of a non-metal or metalloid to those atoms.", "Electrons between the atoms, as in an electride, count as an atom's unless the density has a maximum there.", "The values leave out spin–orbit coupling."], "values": {"mean_charges_e": {"Sc": 1.62, "Bi": -1.5, "As": -1.87, "Se": -1.49}, "charges_of_unlike_sites_e": {"Se1": -1.52, "Se2": -1.47}, "mean_basin_volumes_Å3": {"Sc": 11.6, "Bi": 36.2, "As": 30.7, "Se": 30.6}}, "structure": {"cell": {"a": 17.138, "b": 3.921, "c": 7.916, "beta": 103.06}, "sites": [["Sc", "4i", 0.1717, 0, 0.5765], ["Sc", "4i", 0.1741, 0, 0.1049], ["Sc", "4i", 0.4941, 0, 0.7294], ["Bi", "2a", 0, 0, 0], ["As", "4i", 0.3324, 0, 0.6634], ["Se", "2c", 0, 0, 0.5], ["Se", "4i", 0.336, 0, 0.166]], "relaxed_in": "r²SCAN", "starting_structure": "a calculated one from the Alexandria database"}, "ground_state": {"method": "r²SCAN", "program": "our DFT code", "energy_above_hull_meV_per_atom": 40, "magnetic_order": "none"}, "run_times": {"this_property": ["Our DFT code, r²SCAN single point with Bader charges (12 atoms, 405 k-points): 25 s on 16 vCPUs (Intel Xeon)."]}}